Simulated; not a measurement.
{"formula": "MgNiIn2", "space_group": "Cmcm", "property": "relaxed structure and formation energy", "method": {"name": "r²SCAN", "program": "dft", "known_error": "On alloys and other crystals with few anions or none in our tests, it missed measured formation enthalpies by 0.05 eV per atom and volumes by 1.5% on average. Its competing phases and elements may have used any of our builds. Put on one zero, their energies agreed within 0.13 meV per atom in nine of ten, but about one magnetic run in fifty ended in another state."}, "notes": ["The hull is built from a list of measured and predicted phases of these elements, in the same method. Most of those were relaxed by a learned potential and then loosely by DFT, which in a few left the potential's cell as it was.", "In our tests the cohesive energies of 22 transition metals missed by 0.4 eV per atom on average, and a compound carries its elements' errors in proportion.", "The states at the Fermi level are averaged over about 0.1 eV.", "The formation energy is relative to hcp Mg, ferromagnetic fcc Ni and tetragonal In.", "Our list of phases has no other structure of this formula, so none was compared."], "structure": {"cell": {"a": 4.092, "b": 9.683, "c": 7.73}, "sites": [["Mg", "4c", 0, 0.0627, 0.25], ["Ni", "4c", 0, 0.7768, 0.25], ["In", "8f", 0, 0.3552, 0.0541]], "relaxed_in": "r²SCAN", "before_relaxation": {"source": "a calculated one from the Alexandria database", "space_group": "Cmcm", "cell": {"a": 4.064, "b": 9.737, "c": 8.016}, "sites": [["Mg", "4c", 0, 0.0621, 0.25], ["Ni", "4c", 0, 0.7733, 0.25], ["In", "8f", 0, 0.3554, 0.0549]]}}, "values": {"formation_energy_eV_per_atom": -0.177, "energy_above_hull_meV_per_atom": 16, "cohesive_energy_eV_per_atom": 2.97, "band_gap_eV": 0.0, "states_at_fermi_level_per_eV_per_atom": 0.34, "unenhanced_sommerfeld_coefficient_mJ_per_K2_per_mol_of_atoms": 0.8, "density_g_per_cm3": 6.78, "volume_Å3_per_atom": 19.14, "magnetic_order": "none", "dimensions_of_bonding": 3, "is_polar": false, "nearest_neighbours_Å": {"Ni–In": 2.66, "Mg–Ni": 2.77}, "neighbours": {"Mg": "3 Ni (1 at 2.77 and 2 at 2.91 Å) and 10 In (2 at 3.21, 4 at 3.22 and 4 at 3.24 Å)", "Ni": "6 In (4 at 2.66 and 2 at 2.68 Å) and 3 Mg (1 at 2.77 and 2 at 2.91 Å)", "In": "3 Ni (2 at 2.66 and 1 at 2.68 Å), 4 In (1 at 2.93, 2 at 3.01 and 1 at 3.03 Å) and 5 Mg (1 at 3.21, 2 at 3.22 and 2 at 3.24 Å)"}, "lowest_mixture_of_other_formulas": [{"formula": "Ni2In3", "space_group": "P-3m1", "share_of_atoms": 0.417, "formation_energy_eV_per_atom": -0.223, "structure_is_from": "the Materials Project"}, {"formula": "MgIn", "space_group": "P4/mmm", "share_of_atoms": 0.333, "formation_energy_eV_per_atom": -0.136, "structure_is_from": "the Materials Project"}, {"formula": "MgNiIn", "space_group": "Fddd", "share_of_atoms": 0.25, "formation_energy_eV_per_atom": -0.218, "structure_is_from": "Alexandria"}], "energy_above_that_mixture_meV_per_atom": 16}, "notes_on_the_results": {"notes": ["DFT reaches this structure both by itself and after a learned potential has taken the relaxation's first steps. No distortion of lower symmetry was looked for, except any that an order of spins or orbitals brings, so the crystal may be unstable against one.", "The relaxed crystal is itself among the listed phases, one built by analogy with a form of CaNiIn₂.", "No lower state came from starting with parallel or opposed spins."]}, "run_times": {"relaxation_and_ground_state": ["The learned potential PET-OMat, first guess at the structure, which DFT may not use (8 atoms): 13 s on 4 vCPUs (AMD EPYC).", "r²SCAN single point, 16 runs (8 atoms): from 9 s (240 k-points, light settings) to 20 s (600 k-points) on 4 vCPUs (AMD EPYC), summing to 3.6 min.", "r²SCAN single point, 8 runs (16 atoms, spin-polarised, light settings): from 9 s (120 k-points) to 15 s (150 k-points) on 16 vCPUs (AMD EPYC), summing to 93 s.", "r²SCAN relaxation, 4 runs (8 atoms): from 11 s (240 k-points, 6 steps) to 23 s (600 k-points, 10 steps) on 16 vCPUs (AMD EPYC), summing to 63 s.", "r²SCAN relaxation (8 atoms, 120 k-points, 7 steps): 19 s on 4 vCPUs (AMD EPYC).", "r²SCAN single point with band energies (8 atoms, 288 k-points, bands at 270 k-points): 11 s on 16 vCPUs (AMD EPYC).", "Together these used 61 vCPU-minutes."]}}